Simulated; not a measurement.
{"formula": "BaNdCo2O5", "space_group": "P4/mmm", "property": "relaxed structure and formation energy", "method": {"name": "r²SCAN+U (U = 2.3 eV on Co)", "program": "our DFT code", "known_error": "On oxides and halides with a U in our tests, it missed measured formation enthalpies by 0.03 eV per atom and volumes by 1% on average. Its competing phases and elements may have used any of our builds. Put on one zero, their energies agreed within 0.13 meV per atom in nine of ten, but about one magnetic run in fifty ended in another state."}, "notes": ["A learned potential took the relaxation's first steps, and DFT finished it. No distortion of lower symmetry was looked for, except any that an order of spins or orbitals brings, so the crystal may be unstable against one.", "The hull is built from a list of measured and predicted phases of these elements, in the same method. Most of those were relaxed by a learned potential and then loosely by DFT, which in a few left the potential's cell as it was.", "The energies of the metals with a U, and of O₂, F₂ and Cl₂, each have a shift that is fitted to measured formation enthalpies.", "The states at the Fermi level are averaged over about 0.1 eV.", "A label such as O1 counts that element's sites, in the structure's order.", "The formation energy is relative to bcc Ba, double hcp Nd, Co's fitted energy and O₂'s fitted energy.", "A real form can lie above another if it is made at high pressure or temperature. DFT can also misrank two forms, as r²SCAN puts rutile above anatase, and hcp Co above bcc.", "Nd is calculated as trivalent, with its 4f electrons held in the core, so their moment and levels are left out. Its PAW file is pslibrary's, regenerated with an added f projector that was set by agreement with VASP.", "Holding 4f in the core leaves false steps in formation energy from one lanthanide to the next. In our tests against measurement, and relative to La₂O₃, the sesquioxides in plain r²SCAN are bound too weakly by 0.4 eV for each Pr, 0.25 for Nd and 0.1 for Sm, and too strongly by up to 0.1 for Tb to Er and 0.2 for Tm. Gd's and Lu's, with 4f in the valence, are 0.15 and 0.2 too weak on that scale. The steps are smaller in alloys. The energy above the hull mostly cancels these steps. A frozen 4f shell overstates the lanthanides' contraction.", "r²SCAN+U can choose the wrong magnetic order, or give one to a crystal that really has none.", "With a U, an order of the d orbitals can distort a crystal far more than it really does."], "caution": "Some of these results are doubtful; see the notes after them.", "structure": {"cell": {"a": 3.928, "c": 7.66}, "sites": [["Ba", "1a", 0, 0, 0], ["Nd", "1b", 0, 0, 0.5], ["Co", "2h", 0.5, 0.5, 0.2555], ["O", "1c", 0.5, 0.5, 0], ["O", "4i", 0, 0.5, 0.3037]], "relaxed_in": "r²SCAN+U (U = 2.3 eV on Co)", "before_relaxation": {"source": "a measured one from the Crystallography Open Database", "space_group": "Pmmm", "cell": {"a": 3.931, "b": 3.962, "c": 7.534}, "sites": [["Ba", "1a", 0, 0, 0], ["Nd", "1c", 0, 0, 0.5], ["Co", "2t", 0.5, 0.5, 0.2544], ["O", "1f", 0.5, 0.5, 0], ["O", "2r", 0, 0.5, 0.3018], ["O", "2s", 0.5, 0, 0.3029]]}}, "values": {"formation_energy_eV_per_atom": -2.33, "energy_above_hull_meV_per_atom": 15, "band_gap_eV": 0.0, "states_at_fermi_level_per_eV_per_atom": 0.11, "unenhanced_sommerfeld_coefficient_mJ_per_K2_per_mol_of_atoms": 0.26, "density_g_per_cm3": 6.74, "volume_Å3_per_atom": 13.13, "magnetic_order_without_4f_moments": "antiferromagnetic", "kind_of_order_is_decided_in_this_method": true, "net_moment_without_4f_moments_μB_per_formula_unit": 0.0, "dimensions_of_bonding": 3, "is_polar": false, "nearest_neighbours_Å": {"Co–O": 1.96, "Nd–O": 2.47, "Ba–O": 2.78}, "neighbours": {"Ba": "12 O (4 at 2.78 and 8 at 3.04 Å) [BaO₁₂ cuboctahedron]", "Nd": "8 O at 2.47 Å [NdO₈ cube]", "Co": "5 O (1 at 1.96 and 4 at 2.00 Å) [CoO₅ square pyramid]", "O1": "2 Co at 1.96 Å (180° apart) and 4 Ba at 2.78 Å", "O2": "2 Co at 2.00 Å (159° apart), 2 Nd at 2.47 Å and 2 Ba at 3.04 Å"}, "shortest_distances_of_other_pairs_Å": {"Nd–Co": 3.35, "Ba–Co": 3.4, "Co–Co": 3.75, "Ba–Nd": 3.83, "Ba–Ba": 3.93, "Nd–Nd": 3.93}, "lowest_mixture_of_other_formulas": [{"formula": "BaNd2CoO5", "space_group": "Immm", "share_of_atoms": 0.5, "formation_energy_eV_per_atom": -3.015, "structure_is_from": "the Materials Project"}, {"formula": "Co3O4", "space_group": "Fd-3m", "share_of_atoms": 0.259, "formation_energy_eV_per_atom": -1.309, "structure_is_from": "the Materials Project"}, {"formula": "Ba6Co5O13", "space_group": "C2", "share_of_atoms": 0.222, "formation_energy_eV_per_atom": -2.142, "structure_is_from": "our own calculations"}, {"formula": "CoO", "space_group": "P6_3mc", "share_of_atoms": 0.018, "formation_energy_eV_per_atom": -1.233, "structure_is_from": "the Materials Project"}], "energy_above_that_mixture_meV_per_atom": 15}, "measured": ["Measured at an unlisted temperature, in space group Pmmm: a = 3.931 Å, b = 3.962 Å and c = 7.534 Å (Burley et al., Journal of Solid State Chemistry 170, 339, 2003; COD 1531212). The relaxed volume is 0.7% larger. The relaxed crystal is more symmetric than the measured one: its cell's shape differs by strains of up to 1.4%, and its atoms are displaced by up to 0.01 Å.", "Measured on BaNdCo2O5 (Pmmm): volume 13.04 Å³/atom (diffraction)."], "notes_on_the_results": {"notes": ["The crystal's relaxation began in space group Pmmm with 9 atoms in the primitive cell, and ended within 0.03 Å of the higher symmetry of space group P4/mmm.", "Through its 12 O, Ba shares faces with 4 Ba, 2 Nd and 8 Co, and corners with 4 Ba and 8 Nd. Through its 8 O, Nd shares faces with 2 Ba, edges with 4 Nd and 8 Co, and corners with 8 Ba. Through its 5 O, Co shares faces with 4 Ba, edges with 4 Nd, and corners with 5 Co (Co–O–Co 159 to 180°).", "Another structure of this formula, one from the Materials Project in space group Fmmm, lies 15 meV per atom below the crystal. That structure has a formation energy of −2.346 eV per atom and 13.4 Å³ per atom, and is listed with 9 atoms in its primitive cell. On its own mesh of k-points, that structure's gap is 1.1 eV in r²SCAN+U (a full calculation may find another magnetic order, and a gap that differs by about 1 eV).", "The CoO in the mixture lies 4 meV per atom below its usual form, which is in space group Fm-3m (COD 1533087).", "The relaxed crystal is itself among the listed phases, one from the Materials Project, and the Materials Project or the COD lists a sample in its space group.", "Occupations of the d shells' natural orbitals, out of 1 for each spin, with U = 2.3 eV on Co: Co, majority 1.00, 0.99 × 2, 0.97, 0.84 and minority 0.99 × 2, 0.18, 0.16, 0.09.", "The electrons with a U may settle in several states, and this is the lowest that a search found in this cell. The orbitals with a U have less symmetry than the starting structure, and the atoms were free to follow.", "The crystal comes out as a metal with its U, which suits insulators: a U favours moments, and an order of charges or orbitals that would open a gap can be missed."]}, "run_times": {"relaxation_and_ground_state": ["Our DFT code, r²SCAN+U single point (9 atoms, 72 k-points, spin-polarised): 22 s on 4 vCPUs (AMD EPYC).", "Our DFT code, r²SCAN+U search for the lowest filling of the orbitals, 3 runs (9 atoms, spin-polarised, light settings): from 15 s (18 k-points) to 4.5 min (24 k-points) on 4 vCPUs (AMD EPYC), summing to 6.1 min.", "Our DFT code, r²SCAN+U single point, 16 runs: from 13 s (9 atoms, 48 k-points, spin-polarised, light settings) to 67 s (18 atoms, 108 k-points, spin-polarised, light settings) on 4 vCPUs (AMD EPYC), summing to 9.9 min.", "Our DFT code, r²SCAN+U single point, 6 runs (18 atoms, spin-polarised, light settings): from 18 s (147 k-points) to 23 s (144 k-points) on 16 vCPUs (AMD EPYC), summing to 2.0 min.", "Our DFT code, r²SCAN+U relaxation, 6 runs (spin-polarised): from 37 s to 65 s (both of those: 9 atoms, 800 k-points, 4 steps) on 16 vCPUs (AMD EPYC), summing to 4.8 min.", "Our DFT code, r²SCAN+U single point with band energies (9 atoms, 800 k-points, bands at 544 k-points, spin-polarised): 62 s on 16 vCPUs (AMD EPYC).", "Together these used 3.2 vCPU-hours."]}}